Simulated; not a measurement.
{"material": "amorphous B₀.₉P₀.₁O₁.₆ on Ge₇Sn", "family": "amorphous insulators on silicon, germanium and other cubic channels", "design": {"channel": "Ge7Sn", "host": "B", "guest": "P", "share": 0.1, "nitrogen": 0}, "what": "one periodic stack of amorphous B₀.₉P₀.₁O₁.₆ and Ge₇Sn(001), with two interfaces", "formula": "Sn12B56Ge76O115P6", "method": "A stack is periodic, with two abrupt interfaces on Ge₇Sn(001), and has no native oxide, interlayer, hydrogen or fixed charge. The insulator has just enough extra anions to take the electrons of the faces' cut bonds. The channel is an unstrained, ordered cell of eight atoms, and not a random alloy. The insulator was melted and quenched between the faces by the learned potential PET-MAD, with every mass set to 25 u, under restraints that keep the channel whole, its back bonds free of anions, the anions apart and the film unpolarised. Then r²SCAN relaxed it for up to about eight steps at one k-point, with the channel's inner planes held, and lined up the two sides by the potentials at their atoms. The insulator's edges are medians over 5 cells of the glass alone, which PET-MAD quenched and r²SCAN relaxed. They are from PBE0 with 1/ε∞ of exact exchange, in one snapshot of PET-MAD's zero-point and 300 K vibrations. The channel's edges are HSE06's at r²SCAN's lattice, with the valence edge raised as spin–orbit coupling raises r²SCAN's. The code is our DFT code, but for the channel's lattice and spin–orbit shift and the glass's ε∞, which are VASP's.", "check_against_measurements": {"summary": "This method failed its check, against internal photoemission from one group on 12 channels and photoemission from seven groups on silicon. Between channels, a change in the insulator's conduction edge over the channel's valence edge was 0.68 eV off (root mean square), where 0.5 was allowed and predicting no change gives 0.70. A change of insulator was 0.69 eV off for electrons, against 0.64, and 0.87 for holes, against 0.92. Without silica, both were about twice as far off as predicting no change. Against internal photoemission, the conduction edges of insulators other than silica lay 0.5 eV too low on silicon, on average, and 0.5 eV too high on germanium. Barriers for holes were 0.7 eV too high on average, and Al₂O₃'s and HfO₂'s on silicon 0.9 to 2.3 eV too high. Nine of the alloy channels weren't compared, SiGe among them. The channel's gap, which the barrier for electrons subtracts, is unchecked, as are the density, the permittivity and the bonds.", "properties": {}}, "caveats": ["The potential feels no long-range field, and it sets where the ions near the interface end up, and so the interface's dipole. Melting eight pairs again in r²SCAN moved their mean barriers by up to 0.7 eV, and the standard errors leave that out.", "A stack has a gap if r²SCAN gives it over 0.3 eV at its one k-point. The others are averaged in, and the mean is unsound if they are the majority.", "By our own rule, a cell is partly crystallised if its cations' strongest Bragg peak is over half a perfect crystal's. Glassy ones have 0.15 to 0.4 of it, and some lie between.", "The hybrid's gaps of these glasses can miss those of real films by about 2 eV either way. Silica's is 9.9 eV against a measured 8.9 (Afanas'ev and Stesmans, 2000)."], "caution": "Some of these results are doubtful; see the notes after them.", "this_stack": {"electron_barrier_ev": 3.885, "hole_barrier_ev": 6.608, "r2scan_gap_at_one_k_point_ev": 0.734}, "mean_of_all_stacks": {"electron_barrier_ev": 4.741, "hole_barrier_ev": 5.752, "percent_with_a_gap": 70.0}, "partly_crystallised": false, "strongest_bragg_peak_of_the_cations": 0.107, "mean_atom_of_the_channel_faces": {"bonds_to_insulator_anions": 2.0, "bonds_to_insulator_cations": 0.0, "bonds_along_the_face": 0.125, "share_with_under_four_bonds": 0.062}, "largest_force_left_ev_angstrom": 0.14, "quench_ps": 13.8, "structure_from_learned_potential": {"lattice_angstrom": [[11.592, 0.0, 0.0], [0.0, 11.592, 0.0], [0.0, 0.0, 34.248]], "sites_fractional": [["Ge", 0.0172, 0.9703, 0.4313], ["Ge", 0.2129, 0.291, 0.4357], ["Ge", 0.043, 0.5352, 0.4395], ["Ge", 0.1945, 0.6947, 0.4259], ["Ge", 0.5333, 0.0092, 0.4243], ["Ge", 0.6539, 0.2697, 0.4331], ["Ge", 0.5377, 0.4914, 0.4241], ["Ge", 0.72, 0.7154, 0.4272], ["Ge", 0.1132, 0.4023, 0.3837], ["Sn", 0.3773, 0.1216, 0.3853], ["Ge", 0.1288, 0.8604, 0.3818], ["Sn", 0.3743, 0.6165, 0.387], ["Ge", 0.6264, 0.3733, 0.3719], ["Sn", 0.8876, 0.1253, 0.3924], ["Ge", 0.6351, 0.8687, 0.3828], ["Sn", 0.8897, 0.6148, 0.3881], ["Ge", 0.0026, 0.2594, 0.3425], ["Ge", 0.2429, 0.9939, 0.3404], ["Ge", 0.9989, 0.7512, 0.3387], ["Ge", 0.2501, 0.4963, 0.3385], ["Ge", 0.4977, 0.2474, 0.3358], ["Ge", 0.7537, 0.0008, 0.3416], ["Ge", 0.5019, 0.7525, 0.3412], ["Ge", 0.7585, 0.5011, 0.338], ["Ge", 0.125, 0.125, 0.2976], ["Ge", 0.375, 0.375, 0.2976], ["Ge", 0.125, 0.625, 0.2976], ["Ge", 0.375, 0.875, 0.2976], ["Ge", 0.625, 0.125, 0.2976], ["Ge", 0.875, 0.375, 0.2976], ["Ge", 0.625, 0.625, 0.2976], ["Ge", 0.875, 0.875, 0.2976], ["Ge", 0.0041, 0.9959, 0.2567], ["Ge", 0.2459, 0.2541, 0.2567], ["Ge", 0.0041, 0.4959, 0.2567], ["Ge", 0.2459, 0.7541, 0.2567], ["Ge", 0.5041, 0.9959, 0.2567], ["Ge", 0.7459, 0.2541, 0.2567], ["Ge", 0.5041, 0.4959, 0.2567], ["Ge", 0.7459, 0.7541, 0.2567], ["Ge", 0.125, 0.375, 0.2129], ["Sn", 0.375, 0.125, 0.2129], ["Ge", 0.125, 0.875, 0.2129], ["Sn", 0.375, 0.625, 0.2129], ["Ge", 0.625, 0.375, 0.2129], ["Sn", 0.875, 0.125, 0.2129], ["Ge", 0.625, 0.875, 0.2129], ["Sn", 0.875, 0.625, 0.2129], ["Ge", 0.0041, 0.2541, 0.1692], ["Ge", 0.2459, 0.9959, 0.1692], ["Ge", 0.0041, 0.7541, 0.1692], ["Ge", 0.2459, 0.4959, 0.1692], ["Ge", 0.5041, 0.2541, 0.1692], ["Ge", 0.7459, 0.9959, 0.1692], ["Ge", 0.5041, 0.7541, 0.1692], ["Ge", 0.7459, 0.4959, 0.1692], ["Ge", 0.125, 0.125, 0.1283], ["Ge", 0.375, 0.375, 0.1283], ["Ge", 0.125, 0.625, 0.1283], ["Ge", 0.375, 0.875, 0.1283], ["Ge", 0.625, 0.125, 0.1283], ["Ge", 0.875, 0.375, 0.1283], ["Ge", 0.625, 0.625, 0.1283], ["Ge", 0.875, 0.875, 0.1283], ["Ge", 0.0074, 0.9913, 0.0891], ["Ge", 0.2595, 0.2414, 0.0875], ["Ge", 0.0066, 0.4964, 0.0874], ["Ge", 0.2465, 0.7549, 0.0879], ["Ge", 0.5056, 0.9932, 0.0856], ["Ge", 0.7434, 0.2541, 0.0876], ["Ge", 0.5083, 0.4973, 0.0857], ["Ge", 0.7591, 0.7395, 0.0864], ["Ge", 0.1371, 0.3706, 0.0504], ["Sn", 0.3662, 0.1034, 0.0349], ["Ge", 0.1643, 0.9122, 0.0484], ["Sn", 0.3738, 0.6265, 0.0429], ["Ge", 0.6389, 0.38, 0.0422], ["Sn", 0.8664, 0.1127, 0.0468], ["Ge", 0.6378, 0.8693, 0.0475], ["Sn", 0.9042, 0.6316, 0.0374], ["Ge", 0.0137, 0.2434, 0.0146], ["Ge", 0.2298, 0.1049, 0.9714], ["Ge", 0.0338, 0.801, 0.0047], ["Ge", 0.2733, 0.4599, 0.0041], ["Ge", 0.5059, 0.2671, 0.9983], ["Ge", 0.7739, 0.9551, 0.0007], ["Ge", 0.4968, 0.7796, 0.0052], ["Ge", 0.8068, 0.4551, 0.0004], ["B", 0.596, 0.8164, 0.6753], ["O", 0.5285, 0.2912, 0.9468], ["O", 0.9198, 0.3414, 0.9168], ["O", 0.6808, 0.3703, 0.57], ["B", 0.043, 0.8142, 0.919], ["O", 0.0864, 0.399, 0.8117], ["O", 0.8017, 0.2573, 0.4519], ["O", 0.3429, 0.0322, 0.7027], ["O", 0.7269, 0.2719, 0.9267], ["O", 0.5429, 0.7402, 0.9551], ["O", 0.0672, 0.2306, 0.7656], ["O", 0.8874, 0.048, 0.5667], ["B", 0.1786, 0.0618, 0.6119], ["O", 0.5403, 0.8682, 0.6461], ["O", 0.351, 0.3819, 0.6063], ["O", 0.804, 0.7444, 0.9275], ["O", 0.3002, 0.5415, 0.485], ["B", 0.8448, 0.8461, 0.4763], ["B", 0.1759, 0.0792, 0.4762], ["O", 0.095, 0.9827, 0.4738], ["O", 0.2936, 0.0387, 0.4641], ["B", 0.521, 0.4168, 0.6946], ["B", 0.2181, 0.71, 0.5915], ["B", 0.2841, 0.4362, 0.5027], ["O", 0.8866, 0.3156, 0.7955], ["O", 0.8951, 0.865, 0.0046], ["O", 0.1524, 0.1406, 0.5846], ["B", 0.6479, 0.1669, 0.6516], ["B", 0.3822, 0.3659, 0.6436], ["O", 0.9502, 0.9732, 0.8455], ["B", 0.847, 0.4597, 0.6239], ["O", 0.3887, 0.7071, 0.8219], ["P", 0.4464, 0.7113, 0.9253], ["B", 0.4589, 0.5419, 0.7494], ["B", 0.3197, 0.6567, 0.4933], ["O", 0.2283, 0.1579, 0.8591], ["B", 0.6579, 0.3996, 0.8568], ["O", 0.7586, 0.387, 0.6341], ["O", 0.3902, 0.6885, 0.5235], ["B", 0.0286, 0.6293, 0.8854], ["O", 0.8804, 0.8427, 0.7178], ["O", 0.235, 0.9562, 0.9552], ["B", 0.75, 0.359, 0.538], ["O", 0.3036, 0.4141, 0.5417], ["B", 0.6144, 0.3074, 0.9207], ["P", 0.8341, 0.0162, 0.5298], ["B", 0.8204, 0.6312, 0.7619], ["B", 0.1914, 0.3325, 0.6728], ["O", 0.8112, 0.5318, 0.7395], ["O", 0.6235, 0.4979, 0.8353], ["O", 0.595, 0.7119, 0.8229], ["O", 0.94, 0.4607, 0.6489], ["O", 0.9834, 0.5656, 0.5426], ["B", 0.2699, 0.0067, 0.6721], ["O", 0.5713, 0.3771, 0.4592], ["O", 0.9534, 0.0131, 0.778], ["O", 0.9328, 0.2389, 0.8566], ["O", 0.4676, 0.1426, 0.7437], ["B", 0.7755, 0.8601, 0.9234], ["O", 0.1005, 0.5435, 0.8759], ["B", 0.5911, 0.9665, 0.6296], ["O", 0.2328, 0.0911, 0.6472], ["B", 0.1857, 0.8645, 0.633], ["O", 0.1569, 0.9463, 0.6061], ["O", 0.6406, 0.1629, 0.7846], ["B", 0.6067, 0.6832, 0.7291], ["B", 0.811, 0.3557, 0.9303], ["O", 0.7772, 0.4578, 0.949], ["O", 0.2701, 0.1822, 0.7444], ["O", 0.9103, 0.3426, 0.9953], ["O", 0.1392, 0.163, 0.4456], ["O", 0.7262, 0.6439, 0.8738], ["O", 0.5233, 0.0882, 0.5545], ["O", 0.6323, 0.9593, 0.5928], ["O", 0.1369, 0.4249, 0.6591], ["O", 0.7794, 0.6195, 0.8024], ["O", 0.0709, 0.7741, 0.9553], ["O", 0.4426, 0.4715, 0.7182], ["O", 0.432, 0.5457, 0.5733], ["B", 0.9798, 0.2712, 0.8919], ["B", 0.3094, 0.5227, 0.9259], ["O", 0.7759, 0.0183, 0.811], ["O", 0.2646, 0.1705, 0.9266], ["B", 0.8056, 0.207, 0.4883], ["O", 0.2991, 0.5163, 0.8868], ["O", 0.8566, 0.1014, 0.4932], ["O", 0.4885, 0.7144, 0.8843], ["O", 0.3761, 0.5463, 0.777], ["O", 0.846, 0.5251, 0.5912], ["P", 0.6811, 0.6188, 0.8319], ["O", 0.7506, 0.256, 0.5194], ["O", 0.3333, 0.1473, 0.5565], ["B", 0.4092, 0.9584, 0.8431], ["O", 0.237, 0.3486, 0.4826], ["O", 0.8264, 0.4443, 0.5272], ["B", 0.366, 0.4474, 0.5732], ["B", 0.3271, 0.8873, 0.959], ["O", 0.8706, 0.8977, 0.512], ["B", 0.8913, 0.0013, 0.8126], ["O", 0.0857, 0.236, 0.9029], ["B", 0.7142, 0.3194, 0.6997], ["O", 0.2409, 0.4733, 0.953], ["P", 0.0124, 0.3514, 0.7818], ["O", 0.6177, 0.9918, 0.7615], ["O", 0.8014, 0.9116, 0.888], ["B", 0.6929, 0.3276, 0.6066], ["O", 0.3743, 0.3457, 0.0056], ["O", 0.6213, 0.6081, 0.443], ["O", 0.6292, 0.3974, 0.7084], ["O", 0.9091, 0.8629, 0.4436], ["O", 0.7279, 0.9253, 0.9523], ["P", 0.1427, 0.1822, 0.7323], ["O", 0.2367, 0.8946, 0.6679], ["O", 0.1653, 0.7519, 0.6245], ["O", 0.1545, 0.6599, 0.562], ["B", 0.3888, 0.6496, 0.5607], ["B", 0.69, 0.0534, 0.787], ["O", 0.992, 0.9192, 0.9117], ["O", 0.601, 0.0589, 0.6539], ["O", 0.5879, 0.3679, 0.8866], ["O", 0.3526, 0.2605, 0.418], ["B", 0.4844, 0.7568, 0.8395], ["O", 0.3426, 0.7953, 0.9325], ["O", 0.759, 0.3472, 0.8487], ["O", 0.6976, 0.0126, 0.5299], ["O", 0.0839, 0.5118, 0.6011], ["O", 0.3992, 0.0685, 0.8257], ["B", 0.8194, 0.6644, 0.8983], ["O", 0.0587, 0.8463, 0.7503], ["B", 0.1907, 0.1872, 0.8957], ["O", 0.3346, 0.716, 0.5889], ["O", 0.4895, 0.878, 0.8381], ["B", 0.3389, 0.6105, 0.8083], ["O", 0.4912, 0.3862, 0.6574], ["O", 0.615, 0.1261, 0.4455], ["O", 0.9846, 0.4229, 0.7448], ["O", 0.4034, 0.5905, 0.9395], ["O", 0.6467, 0.2243, 0.6168], ["O", 0.9151, 0.6011, 0.8925], ["O", 0.5492, 0.7313, 0.6987], ["B", 0.0516, 0.4673, 0.6357], ["B", 0.8828, 0.5127, 0.5532], ["B", 0.3766, 0.9811, 0.4838], ["O", 0.3158, 0.9643, 0.8694], ["B", 0.2152, 0.1377, 0.5495], ["O", 0.9256, 0.6934, 0.7625], ["P", 0.0777, 0.9709, 0.7661], ["O", 0.1731, 0.9846, 0.7931], ["B", 0.8686, 0.4338, 0.7314], ["B", 0.9149, 0.9354, 0.8812], ["O", 0.709, 0.8488, 0.6828], ["B", 0.9538, 0.7899, 0.7433], ["B", 0.3633, 0.1151, 0.729], ["O", 0.0855, 0.1438, 0.9826], ["B", 0.8572, 0.3, 0.8346], ["O", 0.1233, 0.2521, 0.6954], ["O", 0.4027, 0.898, 0.9901], ["B", 0.6171, 0.0207, 0.5591], ["O", 0.0967, 0.0557, 0.7273], ["O", 0.5611, 0.6049, 0.7531], ["O", 0.473, 0.9386, 0.4647], ["O", 0.7235, 0.7201, 0.7374], ["B", 0.3043, 0.0724, 0.8512], ["O", 0.1662, 0.1264, 0.5151], ["O", 0.8236, 0.3401, 0.7137], ["O", 0.6899, 0.2115, 0.6856], ["O", 0.7528, 0.774, 0.4744], ["B", 0.2109, 0.5452, 0.8615], ["B", 0.4113, 0.0687, 0.5443], ["O", 0.2367, 0.5754, 0.8248], ["B", 0.7711, 0.8064, 0.7122], ["O", 0.063, 0.7421, 0.8879], ["B", 0.5636, 0.1013, 0.7603], ["B", 0.0702, 0.5809, 0.5689], ["O", 0.3057, 0.316, 0.6704], ["O", 0.2696, 0.7384, 0.4705], ["O", 0.3786, 0.9718, 0.524]]}, "structure_after_r2scan": {"lattice_angstrom": [[11.592, 0.0, 0.0], [0.0, 11.592, 0.0], [0.0, 0.0, 34.248]], "sites_fractional": [["Ge", 0.0055, 0.976, 0.4297], ["Ge", 0.2127, 0.2884, 0.4322], ["Ge", 0.0371, 0.5349, 0.4357], ["Ge", 0.1844, 0.6963, 0.4224], ["Ge", 0.5261, 0.0102, 0.4204], ["Ge", 0.6481, 0.2684, 0.432], ["Ge", 0.534, 0.4894, 0.4212], ["Ge", 0.7144, 0.7171, 0.4241], ["Ge", 0.1124, 0.4018, 0.3827], ["Sn", 0.3759, 0.1213, 0.3814], ["Ge", 0.121, 0.8647, 0.3806], ["Sn", 0.3698, 0.6191, 0.386], ["Ge", 0.6266, 0.371, 0.37], ["Sn", 0.8843, 0.1258, 0.388], ["Ge", 0.6315, 0.8698, 0.3814], ["Sn", 0.8837, 0.6184, 0.3871], ["Ge", 0.0037, 0.2611, 0.3411], ["Ge", 0.2397, 0.9923, 0.3391], ["Ge", 0.9961, 0.7504, 0.3377], ["Ge", 0.249, 0.4952, 0.3379], ["Ge", 0.4971, 0.2471, 0.3343], ["Ge", 0.7516, 0.9995, 0.3402], ["Ge", 0.5003, 0.7517, 0.3402], ["Ge", 0.7582, 0.5019, 0.3371], ["Ge", 0.125, 0.125, 0.2976], ["Ge", 0.375, 0.375, 0.2976], ["Ge", 0.125, 0.625, 0.2976], ["Ge", 0.375, 0.875, 0.2976], ["Ge", 0.625, 0.125, 0.2976], ["Ge", 0.875, 0.375, 0.2976], ["Ge", 0.625, 0.625, 0.2976], ["Ge", 0.875, 0.875, 0.2976], ["Ge", 0.0041, 0.9959, 0.2567], ["Ge", 0.2459, 0.2541, 0.2567], ["Ge", 0.0041, 0.4959, 0.2567], ["Ge", 0.2459, 0.7541, 0.2567], ["Ge", 0.5041, 0.9959, 0.2567], ["Ge", 0.7459, 0.2541, 0.2567], ["Ge", 0.5041, 0.4959, 0.2567], ["Ge", 0.7459, 0.7541, 0.2567], ["Ge", 0.125, 0.375, 0.2129], ["Sn", 0.375, 0.125, 0.2129], ["Ge", 0.125, 0.875, 0.2129], ["Sn", 0.375, 0.625, 0.2129], ["Ge", 0.625, 0.375, 0.2129], ["Sn", 0.875, 0.125, 0.2129], ["Ge", 0.625, 0.875, 0.2129], ["Sn", 0.875, 0.625, 0.2129], ["Ge", 0.0041, 0.2541, 0.1692], ["Ge", 0.2459, 0.9959, 0.1692], ["Ge", 0.0041, 0.7541, 0.1692], ["Ge", 0.2459, 0.4959, 0.1692], ["Ge", 0.5041, 0.2541, 0.1692], ["Ge", 0.7459, 0.9959, 0.1692], ["Ge", 0.5041, 0.7541, 0.1692], ["Ge", 0.7459, 0.4959, 0.1692], ["Ge", 0.125, 0.125, 0.1283], ["Ge", 0.375, 0.375, 0.1283], ["Ge", 0.125, 0.625, 0.1283], ["Ge", 0.375, 0.875, 0.1283], ["Ge", 0.625, 0.125, 0.1283], ["Ge", 0.875, 0.375, 0.1283], ["Ge", 0.625, 0.625, 0.1283], ["Ge", 0.875, 0.875, 0.1283], ["Ge", 0.0036, 0.9952, 0.0891], ["Ge", 0.2517, 0.2483, 0.0875], ["Ge", 0.0049, 0.4996, 0.0872], ["Ge", 0.24, 0.76, 0.0877], ["Ge", 0.4988, 0.9975, 0.0857], ["Ge", 0.7395, 0.2596, 0.0888], ["Ge", 0.5031, 0.5027, 0.0862], ["Ge", 0.754, 0.7438, 0.0868], ["Ge", 0.1318, 0.3746, 0.0476], ["Sn", 0.3574, 0.1139, 0.0365], ["Ge", 0.1601, 0.9199, 0.0477], ["Sn", 0.3662, 0.6302, 0.0419], ["Ge", 0.6301, 0.3837, 0.0438], ["Sn", 0.8675, 0.126, 0.048], ["Ge", 0.6299, 0.8721, 0.0477], ["Sn", 0.9027, 0.6409, 0.0386], ["Ge", 0.0035, 0.2542, 0.0096], ["Ge", 0.2239, 0.125, 0.9717], ["Ge", 0.0205, 0.8164, 0.0057], ["Ge", 0.2705, 0.4633, 0.002], ["Ge", 0.4957, 0.2742, 0.0012], ["Ge", 0.766, 0.9718, 0.0059], ["Ge", 0.4844, 0.789, 0.0045], ["Ge", 0.7904, 0.4732, 0.0038], ["B", 0.5694, 0.8448, 0.6769], ["O", 0.5654, 0.2466, 0.9553], ["O", 0.9415, 0.3741, 0.9218], ["O", 0.654, 0.3773, 0.5654], ["B", 0.0275, 0.8312, 0.9214], ["O", 0.0788, 0.4179, 0.8034], ["O", 0.7923, 0.2552, 0.4531], ["O", 0.3387, 0.0493, 0.7054], ["O", 0.7642, 0.2711, 0.9369], ["O", 0.5205, 0.7486, 0.9525], ["O", 0.0444, 0.2362, 0.7643], ["O", 0.8955, 0.0429, 0.5651], ["B", 0.208, 0.0793, 0.6087], ["O", 0.5245, 0.9005, 0.6461], ["O", 0.295, 0.3975, 0.6065], ["O", 0.7836, 0.7807, 0.9349], ["O", 0.2769, 0.5473, 0.4841], ["B", 0.8349, 0.8467, 0.4747], ["B", 0.1709, 0.0772, 0.4738], ["O", 0.0842, 0.9854, 0.4722], ["O", 0.2856, 0.0299, 0.4625], ["B", 0.4682, 0.4655, 0.692], ["B", 0.1926, 0.7255, 0.5939], ["B", 0.2591, 0.4413, 0.5008], ["O", 0.8793, 0.3162, 0.8005], ["O", 0.8945, 0.8967, 0.996], ["O", 0.1893, 0.1583, 0.5811], ["B", 0.5976, 0.2066, 0.6532], ["B", 0.331, 0.3929, 0.6436], ["O", 0.9334, 0.0035, 0.8501], ["B", 0.8013, 0.4899, 0.6212], ["O", 0.3547, 0.7255, 0.8213], ["P", 0.4173, 0.7222, 0.9257], ["B", 0.3964, 0.5829, 0.7474], ["B", 0.2943, 0.6627, 0.4923], ["O", 0.2488, 0.1895, 0.8595], ["B", 0.6705, 0.4067, 0.8708], ["O", 0.7077, 0.4233, 0.631], ["O", 0.3592, 0.6971, 0.5237], ["B", 0.9859, 0.6484, 0.8876], ["O", 0.8409, 0.8507, 0.7286], ["O", 0.2245, 0.9773, 0.9545], ["B", 0.7321, 0.3551, 0.5364], ["O", 0.2565, 0.4238, 0.5409], ["B", 0.6489, 0.2893, 0.9316], ["P", 0.8318, 0.0124, 0.53], ["B", 0.8103, 0.6234, 0.7807], ["B", 0.1441, 0.3335, 0.6733], ["O", 0.7799, 0.5294, 0.7598], ["O", 0.6208, 0.509, 0.8547], ["O", 0.5589, 0.6971, 0.8256], ["O", 0.8885, 0.4949, 0.6484], ["O", 0.9698, 0.559, 0.5435], ["B", 0.2762, 0.0241, 0.6722], ["O", 0.5673, 0.3781, 0.4575], ["O", 0.9281, 0.026, 0.7823], ["O", 0.9486, 0.2675, 0.8623], ["O", 0.4451, 0.1661, 0.7502], ["B", 0.7587, 0.8973, 0.9301], ["O", 0.0487, 0.5604, 0.8733], ["B", 0.5839, 0.9985, 0.6339], ["O", 0.2616, 0.107, 0.6443], ["B", 0.184, 0.8867, 0.6331], ["O", 0.1776, 0.9654, 0.6036], ["O", 0.6124, 0.2089, 0.7922], ["B", 0.557, 0.7156, 0.7307], ["B", 0.8409, 0.3654, 0.9448], ["O", 0.7748, 0.4718, 0.9521], ["O", 0.2452, 0.1865, 0.7463], ["O", 0.8914, 0.3515, 0.9891], ["O", 0.138, 0.1606, 0.4427], ["O", 0.6873, 0.6957, 0.8829], ["O", 0.5175, 0.0674, 0.5624], ["O", 0.6572, 0.9917, 0.6029], ["O", 0.0627, 0.4068, 0.6623], ["O", 0.7627, 0.6404, 0.8176], ["O", 0.0629, 0.7879, 0.9561], ["O", 0.386, 0.5153, 0.7147], ["O", 0.3907, 0.55, 0.5726], ["B", 0.0013, 0.311, 0.8961], ["B", 0.2692, 0.5449, 0.9268], ["O", 0.7658, 0.083, 0.8184], ["O", 0.2732, 0.1876, 0.9274], ["B", 0.7919, 0.2029, 0.4888], ["O", 0.2494, 0.5503, 0.8879], ["O", 0.845, 0.098, 0.4935], ["O", 0.4505, 0.7189, 0.8836], ["O", 0.3082, 0.582, 0.7731], ["O", 0.812, 0.542, 0.5861], ["P", 0.6556, 0.6332, 0.8446], ["O", 0.7325, 0.2496, 0.5197], ["O", 0.3513, 0.16, 0.5416], ["B", 0.4042, 0.9689, 0.8442], ["O", 0.2368, 0.3487, 0.4791], ["O", 0.8178, 0.4328, 0.5268], ["B", 0.3175, 0.4572, 0.5725], ["B", 0.3108, 0.9024, 0.9597], ["O", 0.8614, 0.8941, 0.5111], ["B", 0.8734, 0.0369, 0.8186], ["O", 0.1154, 0.2907, 0.9006], ["B", 0.656, 0.3686, 0.6997], ["O", 0.2066, 0.4923, 0.9544], ["P", 0.993, 0.3585, 0.7805], ["O", 0.6042, 0.0327, 0.7726], ["O", 0.79, 0.945, 0.8943], ["B", 0.6507, 0.3542, 0.604], ["O", 0.384, 0.3729, 0.986], ["O", 0.6137, 0.6099, 0.4385], ["O", 0.5803, 0.4577, 0.7048], ["O", 0.8957, 0.8708, 0.4418], ["O", 0.7082, 0.9643, 0.9572], ["P", 0.1193, 0.1786, 0.7333], ["O", 0.2296, 0.9165, 0.6689], ["O", 0.1459, 0.7775, 0.6261], ["O", 0.1252, 0.6697, 0.5667], ["B", 0.3562, 0.6579, 0.5606], ["B", 0.6726, 0.1048, 0.796], ["O", 0.9863, 0.9405, 0.9141], ["O", 0.568, 0.0934, 0.6566], ["O", 0.6111, 0.3533, 0.8988], ["O", 0.3528, 0.2584, 0.4153], ["B", 0.453, 0.7602, 0.8413], ["O", 0.3186, 0.8102, 0.9327], ["O", 0.7699, 0.3738, 0.8537], ["O", 0.6953, 0.0092, 0.5345], ["O", 0.0534, 0.5244, 0.6068], ["O", 0.405, 0.0789, 0.8259], ["B", 0.7861, 0.7003, 0.9062], ["O", 0.0246, 0.851, 0.7573], ["B", 0.2091, 0.2216, 0.8962], ["O", 0.3086, 0.7277, 0.5892], ["O", 0.4746, 0.8805, 0.8383], ["B", 0.2881, 0.6401, 0.8077], ["O", 0.4387, 0.4248, 0.6559], ["O", 0.6069, 0.1251, 0.4438], ["O", 0.9453, 0.4171, 0.7428], ["O", 0.3708, 0.6032, 0.9392], ["O", 0.5987, 0.2566, 0.6171], ["O", 0.8724, 0.6279, 0.8968], ["O", 0.511, 0.7611, 0.6971], ["B", 0.0018, 0.4782, 0.6381], ["B", 0.8643, 0.5119, 0.5514], ["B", 0.3731, 0.9749, 0.4802], ["O", 0.3141, 0.9869, 0.8708], ["B", 0.2318, 0.1485, 0.5425], ["O", 0.8984, 0.6959, 0.7706], ["P", 0.0499, 0.9756, 0.7714], ["O", 0.1477, 0.9909, 0.7972], ["B", 0.8268, 0.443, 0.7381], ["B", 0.9035, 0.9639, 0.8866], ["O", 0.6806, 0.8742, 0.6883], ["B", 0.917, 0.7968, 0.7521], ["B", 0.3474, 0.1298, 0.733], ["O", 0.0755, 0.1681, 0.9739], ["B", 0.8645, 0.3179, 0.8417], ["O", 0.0996, 0.2332, 0.6936], ["O", 0.3892, 0.9073, 0.9897], ["B", 0.624, 0.0225, 0.5661], ["O", 0.0738, 0.0518, 0.7308], ["O", 0.4947, 0.6457, 0.7535], ["O", 0.4645, 0.9304, 0.4589], ["O", 0.6692, 0.7439, 0.7417], ["B", 0.314, 0.0958, 0.853], ["O", 0.1638, 0.1266, 0.5127], ["O", 0.767, 0.3759, 0.7138], ["O", 0.6219, 0.2628, 0.6869], ["O", 0.7462, 0.7713, 0.4723], ["B", 0.1621, 0.5736, 0.8621], ["B", 0.4197, 0.0653, 0.5402], ["O", 0.1873, 0.6112, 0.826], ["B", 0.729, 0.8233, 0.7198], ["O", 0.0301, 0.7573, 0.8896], ["B", 0.5396, 0.1361, 0.7703], ["B", 0.0457, 0.5861, 0.5724], ["O", 0.2587, 0.3434, 0.6714], ["O", 0.2497, 0.7433, 0.4682], ["O", 0.3895, 0.9681, 0.5204]]}, "definitions": "The barrier for holes is the channel's valence edge less the insulator's, and that for electrons is the insulator's conduction edge less the channel's. By our own rule, the glass's valence edge passes over one filled level for every 20 anions, which in oxides usually puts it 0.2 to 0.7 eV under the highest, and with nitrogen can put it further. Its conduction edge passes over up to as many empty levels that are spread over fewer than ten atoms.", "notes_on_the_results": {"caveats": ["The channel has next to no gap in this calculation, and any that the real one has would lower the barrier for electrons."]}, "run_times": ["r²SCAN and HSE06 on the channel's crystal in our DFT code (8 atoms): 55 s on 16 vCPUs (Intel Xeon).", "melt, quench and vibrations of the glass with PET-MAD, 6 runs (130 atoms): 2,866 to 3,003 s each on 4 vCPUs (AMD EPYC).", "r²SCAN relaxation of the glass in our DFT code, with no result: 2,467 s on 16 vCPUs (Intel Xeon).", "r²SCAN relaxation of the glass in our DFT code, 5 runs (130 atoms): 525 to 730 s each on 16 vCPUs (AMD EPYC, Intel Xeon).", "levels of the glass in our DFT code, once with HSE06 and twice with dielectric-dependent PBE0, 5 runs (130 atoms): 299 to 601 s each on 16 vCPUs (AMD EPYC, Intel Xeon).", "melt and quench of the insulator on the channel with PET-MAD, 10 runs (265 atoms): 788 to 1,623 s each on 16 vCPUs (AMD EPYC, Intel Xeon).", "r²SCAN relaxation of the stack in our DFT code, 10 runs (265 atoms): 367 to 984 s each on 16 vCPUs (AMD EPYC, Intel Xeon)."]}